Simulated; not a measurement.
{"film": "amorphous Ga–Zn oxide (Ga:Zn = 1:2)", "defect": "one added H", "method": "Plane-wave PAW DFT in VASP 6.6.1, with the potentials In_d, Ga_d_GW, Zn, O and H, at 450 eV, in a periodic amorphous cell of about 72 metal atoms, made self-consistent at the one k-point (¼, ¼, ¼). Each run begins with a rough one in PBEsol, which in a charged cell gives a BRMIX warning, as it starts from neutral atoms. Every run is a single point at a structure that r²SCAN relaxed in our DFT code, in a cell that a learned potential had quenched. A defect's structure is a minimum from a search about one site. It needn't be the lowest there, nor its charge the stable one. The cell has one defect for about 100 O, and a uniform background cancels any charge. Its O are matched to the perfect film's by the least movement, which also names any vacant site, and a distance from the defect is from the nearest of that site and its H. The O K edge is the absorption of X-rays by one O's 1s electron, in the dipole approximation, as the mean of three polarisations. The cell is made self-consistent, without spin, with a whole 1s electron or half of one taken from that O and from the cell, in the meta-GGA r²SCAN or LAK. With that density held, the empty levels are found at four special k-points. A line's energy is its level, plus the cost in total energy of the whole hole in the same functional, plus one constant for each method, which puts crystalline ZnO's highest peak at 537.6 eV, the median of seven published spectra, which span 1.1 eV. Lines are Gaussians, 1 eV wide at half height, and there are no vibrations or excitations of a second electron. Everything is for 528 to 548 eV. The edge is where the cross-section first reaches 0.25 Mb, the mean energy is weighted by it, and a peak is a maximum that stands out by 3% of the highest. An initial-state shift is the depth of r²SCAN's 1s level with no hole, less the mean in the perfect cell. For that, the levels of the half of the atoms that lie furthest from the defect are aligned with the perfect cell's. The O is the hydroxyl's, or at a vacancy the one within 4 Å whose level the vacancy changes most, up or down. It's compared with the O at the same site of the perfect film. A film's spectrum would be the mean over all its O. The initial-state shifts aren't corrected for the charged defect's periodic images or background. In, Ga and Zn count as bonded to O within 2.65, 2.35 and 2.5 Å, and to H within 2.45, 2.2 and 2.25, and H to O within 1.3.", "film's_making": "The film is modelled by 7 cubic, periodic and stoichiometric cells of 156 atoms, with no surface and no hydrogen of their own. A learned potential cooled each from a melt, at 30 K/ps from 1,900 to 700 K, at no pressure. Most compositions were cooled more slowly, but those like this one then tend to crystallise. 1 more of this film's cells was dropped for beginning to crystallise. r²SCAN relaxed the cells to zero pressure, though a cube keeps a shear stress of about 1 GPa, and aged them: it put a vacancy (neutral, and +2) or a proton at each O, or a hydride beside each metal atom, relaxed, undid that and relaxed again, and kept any form that was over 0.04 eV lower with no O–O or metal–metal bond. A wider search can still find lower ones. A sputtered or ALD film isn't made so, and its structure may differ.", "known_errors": "At three sites in r²SCAN with a whole hole, a 3×3×3 mesh in place of the four k-points changed the cross-section by 1% on average, and moved the edge and peaks by at most 0.1 eV, though a faint peak can come or go. No larger cell was tried, and no second code has repeated a spectrum.", "lab_check": "Six measured peaks of crystalline β-Ga₂O₃, In₂O₃ and Mg(OH)₂ were compared with our nearest ones. On the scale that we had fixed beforehand, from the highest peaks of ZnO and MgO, r²SCAN's with a whole hole were 1.0 eV off on average, or 30% of the peaks' spacing, which misses our bar of 15%. That matched different peaks of MgO, so after seeing the spectra we set the scale here on ZnO alone. On it the miss is 0.5 eV (15%) with a whole hole in either functional, which is no fresh test. Half a hole does as well on the oxides, but gives no separate first peak in the hydroxide. The heights weren't checked, and we found no measured spectrum of a film like these or of a defect.", "series": "O K edges: added H atoms in amorphous Ga–Zn oxide (Ga:Zn = 1:2)", "cell": {"name": "cell 2, site 108", "atoms_with_no_defect": "Ga24 Zn48 O84", "side_Å": 12.45, "film's_density_g/cm³": 5.14}, "charge": "+1", "hydrogen_is": "a hydroxyl", "atoms_within_4_Å_of_the_defect_or_described_below,_by_their_numbers_in_this_cell,_xyz_in_Å": "H 156: 0.00 0.00 0.00; O 88: -0.03 0.55 -0.81; O 91: 0.18 -0.38 1.96; Zn 34: 1.15 2.02 -0.18; Ga 8: -1.45 -0.20 -1.94; Ga 1: -1.64 -0.53 2.20; O 133: 2.51 0.81 0.95; O 97: 1.80 -2.15 0.45; O 124: -0.46 -1.66 -2.40; Zn 33: 1.32 -0.97 -2.50; O 82: -2.34 1.09 1.62; Zn 54: 1.30 1.07 2.63; Ga 9: 1.14 -1.94 2.19; O 121: 0.57 2.67 1.61; O 78: -2.27 -1.93 1.18; Ga 22: 3.14 -0.87 0.33; O 150: -3.05 -0.43 -1.14; O 108: 3.06 -0.60 -1.56; Zn 35: -3.33 1.19 -0.09; Zn 57: -1.24 2.67 2.21; O 86: -1.64 0.92 -3.38; O 118: -2.66 2.71 -1.22", "about_this_form": ["A wider search in r²SCAN has since found a lower form at this site and charge.", "The film doesn't go back once this defect is undone, so its changes include a lasting rearrangement."], "O": "atom 88", "is": "a hydroxyl's O", "neighbours_(and_how_many_O_each_metal_has)": "Ga at 1.97 Å (4 O), Zn at 1.98 Å (4 O); H at 0.979 Å", "from_the_defect_Å": 0.98, "in_the_perfect_film": "Ga at 1.86 Å (4 O), Zn at 1.88 Å (4 O), Zn at 2.00 Å (4 O)", "moved_from_there_Å": 0.54, "initial-state_shift_in_r²SCAN_eV": 0.79, "of_which_the_change_from_the_perfect_film_eV": 1.47, "absorption_in_the_perfect_film": {"cross-section_in_Mb_at_every_0.5_eV_from_528_eV": {"r²SCAN, whole hole": "0.00 0.00 0.00 0.00 0.00 0.01 0.04 0.10 0.22 0.34 0.52 0.79 0.96 1.01 1.02 1.03 1.05 1.05 0.89 0.66 0.58 0.58 0.56 0.49 0.46 0.45 0.41 0.36 0.34 0.37 0.41 0.43 0.40 0.40 0.42 0.39 0.37 0.37 0.36 0.36 0.36", "r²SCAN, half a hole": "0.00 0.00 0.00 0.00 0.01 0.04 0.08 0.14 0.20 0.28 0.45 0.62 0.76 0.88 1.00 1.09 1.22 1.31 1.17 0.93 0.81 0.76 0.67 0.64 0.65 0.61 0.52 0.44 0.44 0.49 0.54 0.50 0.47 0.48 0.46 0.44 0.44 0.42 0.41 0.39 0.40", "LAK, whole hole": "0.00 0.00 0.00 0.00 0.00 0.01 0.05 0.13 0.25 0.37 0.57 0.83 0.98 1.00 1.00 1.01 1.04 0.99 0.79 0.59 0.53 0.55 0.53 0.47 0.45 0.45 0.40 0.35 0.32 0.35 0.39 0.42 0.39 0.39 0.40 0.38 0.37 0.36 0.36 0.36 0.36"}, "peaks_in_eV_(and_Mb)": {"r²SCAN, whole hole": "536.3 (1.06), 543.4 (0.43)", "r²SCAN, half a hole": "536.5 (1.31), 543.0 (0.54)", "LAK, whole hole": "536.0 (1.04), 543.5 (0.42)"}, "edge_eV": {"r²SCAN, whole hole": 532.14, "r²SCAN, half a hole": 532.35, "LAK, whole hole": 532.0}, "mean_energy_eV": {"r²SCAN, whole hole": 538.59, "r²SCAN, half a hole": 538.9, "LAK, whole hole": 538.52}}, "absorption_with_the_defect": {"cross-section_in_Mb_at_every_0.5_eV_from_528_eV": {"r²SCAN, whole hole": "0.00 0.00 0.00 0.00 0.00 0.00 0.00 0.00 0.00 0.01 0.03 0.10 0.22 0.40 0.68 1.02 1.35 1.74 1.81 1.61 1.30 1.02 0.86 0.73 0.61 0.57 0.48 0.33 0.28 0.30 0.34 0.36 0.35 0.35 0.37 0.37 0.35 0.36 0.36 0.35 0.36", "r²SCAN, half a hole": "0.00 0.00 0.00 0.00 0.00 0.00 0.00 0.00 0.01 0.02 0.05 0.11 0.17 0.26 0.42 0.58 0.78 1.01 1.16 1.34 1.60 1.63 1.49 1.29 1.14 1.03 0.74 0.51 0.44 0.45 0.47 0.46 0.45 0.48 0.48 0.44 0.43 0.42 0.41 0.41 0.42", "LAK, whole hole": "0.00 0.00 0.00 0.00 0.00 0.00 0.00 0.00 0.00 0.01 0.03 0.10 0.23 0.41 0.70 1.07 1.41 1.74 1.76 1.52 1.23 0.96 0.81 0.72 0.59 0.55 0.48 0.35 0.28 0.29 0.33 0.37 0.35 0.33 0.35 0.35 0.34 0.35 0.35 0.35 0.36"}, "peaks_in_eV_(and_Mb)": {"r²SCAN, whole hole": "536.8 (1.84)", "r²SCAN, half a hole": "538.3 (1.65)", "LAK, whole hole": "536.7 (1.81)"}, "edge_eV": {"r²SCAN, whole hole": 534.09, "r²SCAN, half a hole": 534.47, "LAK, whole hole": 534.07}, "mean_energy_eV": {"r²SCAN, whole hole": 539.17, "r²SCAN, half a hole": 539.96, "LAK, whole hole": 539.12}}, "change_from_the_perfect_film_eV": {"edge": {"r²SCAN, whole hole": 1.95, "r²SCAN, half a hole": 2.12, "LAK, whole hole": 2.07}, "mean energy": {"r²SCAN, whole hole": 0.58, "r²SCAN, half a hole": 1.06, "LAK, whole hole": 0.61}}, "run_times": ["r²SCAN ground state, with core levels and field gradients, in VASP, 2 runs (156 to 157 atoms): 432 to 499 s each on 16 vCPUs (AMD EPYC, Intel Xeon).", "r²SCAN single point with a core hole, and its absorption at that density, in VASP, 2 runs (156 to 157 atoms): 1,535 to 1,646 s each on 16 vCPUs (AMD EPYC).", "r²SCAN single point with half a core hole, and its absorption at that density, in VASP, 2 runs (156 to 157 atoms): 1,428 to 1,515 s each on 16 vCPUs (Intel Xeon).", "LAK single point with a core hole, and its absorption at that density, in VASP, 2 runs (156 to 157 atoms): 1,443 to 2,308 s each on 16 vCPUs (AMD EPYC).", "LAK ground state, with core levels and field gradients, in VASP, 2 runs (156 to 157 atoms): 324 to 701 s each on 16 vCPUs (AMD EPYC, Intel Xeon)."]}